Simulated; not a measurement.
{"series": "Loss of CH2tBu from M(CH2tBu)Cl2 as a radical, in the gas", "what_changes": "the central atom, M", "about": "These values are gathered from the members' own records, and the series may have further members that aren't given here. A pair of members is compared in the methods that have both. The methods disagree on it if two put it in opposite orders, each by more than any stated margin, and it's otherwise too close to tell if one is within that margin. Signs are counted likewise. A percentage is null where the mean size is within the margin. Agreement between methods doesn't show that they're right.", "quantities": [{"quantity": "the reaction's enthalpy at 298 K, in kJ/mol", "methods_and_checks": ["Single points, in Gaussian bases, on PBE0-D3(BJ) structures, with shared vibrational and spin–orbit terms. CCSD(T) is in a triple-zeta basis, with MP2's correction to quadruple zeta. A member may never have been made. The check that follows covers only the members that are marked as within it. On 36 measured main-group bond enthalpies (nearly all to H, halogens or alkyls, and none of them to Ga or In), ωB97M-V is off by a mean of 10 kJ/mol (3.1%), and passes the marks that were set beforehand."], "members": [{"member": "B(CH2tBu)Cl2", "ωB97M-V": 438.1, "PBE0-D3(BJ)": 414.8, "r²SCAN-D4": 391.6, "ωB97M(2)": 436.0, "CCSD(T)": 426.8}, {"member": "Al(CH2tBu)Cl2", "ωB97M-V": 346.3, "PBE0-D3(BJ)": 322.1, "r²SCAN-D4": 306.9, "ωB97M(2)": 340.7, "CCSD(T)": 335.7}, {"member": "Ga(CH2tBu)Cl2", "ωB97M-V": 308.2, "PBE0-D3(BJ)": 296.6, "r²SCAN-D4": 281.8, "ωB97M(2)": 314.9, "CCSD(T)": 315.6}, {"member": "In(CH2tBu)Cl2", "ωB97M-V": 262.3, "PBE0-D3(BJ)": 247.2, "r²SCAN-D4": 231.4, "ωB97M(2)": 265.6, "CCSD(T)": 262.8}], "agreement": {"margin": 4.0, "all methods": {"on_each_member's_sign": {"agree": 4, "disagree": 0}, "on_each_pair's_order": {"agree": 6, "disagree": 0}}, "PBE0-D3(BJ) against ωB97M-V": {"on_each_member's_sign": {"agree": 4, "disagree": 0}, "on_each_pair's_order": {"agree": 6, "disagree": 0}, "mean_difference": -18.5, "mean_absolute_difference_as_percent_of_the_mean_size": 5.5, "mean_absolute_difference_in_changes_between_members_as_percent_of_their_mean_size": 8.1}, "r²SCAN-D4 against ωB97M-V": {"on_each_member's_sign": {"agree": 4, "disagree": 0}, "on_each_pair's_order": {"agree": 6, "disagree": 0}, "mean_difference": -35.8, "mean_absolute_difference_as_percent_of_the_mean_size": 10.6, "mean_absolute_difference_in_changes_between_members_as_percent_of_their_mean_size": 12.2}, "ωB97M(2) against ωB97M-V": {"on_each_member's_sign": {"agree": 4, "disagree": 0}, "on_each_pair's_order": {"agree": 6, "disagree": 0}, "mean_difference": 0.575, "mean_absolute_difference_as_percent_of_the_mean_size": 1.3, "mean_absolute_difference_in_changes_between_members_as_percent_of_their_mean_size": 7.5}, "CCSD(T) against ωB97M-V": {"on_each_member's_sign": {"agree": 4, "disagree": 0}, "on_each_pair's_order": {"agree": 6, "disagree": 0}, "mean_difference": -3.5, "mean_absolute_difference_as_percent_of_the_mean_size": 2.2, "mean_absolute_difference_in_changes_between_members_as_percent_of_their_mean_size": 11.9}}}, {"quantity": "the length of the bond that breaks, in Å", "methods_and_checks": ["Relaxed in PBE0-D3(BJ), in the DFT code. On 33 measured gas-phase bond lengths, PBE0-D3(BJ) is off by a mean of 0.009 Å (0.5%), and passes the marks that were set beforehand."], "members": [{"member": "B(CH2tBu)Cl2", "PBE0-D3(BJ)": 1.558}, {"member": "Al(CH2tBu)Cl2", "PBE0-D3(BJ)": 1.941}, {"member": "Ga(CH2tBu)Cl2", "PBE0-D3(BJ)": 1.945}, {"member": "In(CH2tBu)Cl2", "PBE0-D3(BJ)": 2.145}]}]}